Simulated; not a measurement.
{"formula": "Tl2SrUS4", "space_group": "P2/m", "property": "refractive index and optical absorption", "method": {"name": "r²SCAN+rVV10 by independent particles, moved to HSE06's gap, without excitons, local fields, phonons or spin–orbit coupling", "program": "dft", "known_error": "We have no test on magnets, and in our tests on 54 other crystals with direct gaps over 1.2 eV, it missed the refractive index measured below the gap by 3% on average."}, "notes": ["Spin–orbit coupling, which is left out, splits a partly filled f shell, and may change the gap and this spectrum markedly.", "The onsets share the error of HSE06's gap. We have no test on such magnets, and in our tests on four magnetic dioxides of actinides HSE06 missed the measured gap by 0.3 eV on average.", "The remaining notes are on the crystal's structure and ground state.", "A partly filled 5f shell has several states in r²SCAN, and a calculation can end in one that is up to 0.1 eV per atom above the lowest, with another gap and another ranking of the magnetic orders.", "The ground state's moments on uranium are the spins alone, without the orbital moments that spin–orbit coupling brings. The real moments on uranium, and their order, may be quite different, or they may vanish.", "r²SCAN puts the filled 5f levels of uranium too high and the empty ones too low, so the real gap may be much wider than r²SCAN's.", "The ground state's two gaps alone don't show whether spin–orbit coupling has inverted the bands.", "With spin–orbit coupling a gap in r²SCAN+rVV10 is usually too narrow, unless the bands are inverted, so it needn't be nearer the real one than the gap without.", "r²SCAN+rVV10 can choose the wrong magnetic order, or give one to a crystal that really has none."], "caution": "Some of these results are doubtful; see the notes after them.", "values": {"refractive_index_at_long_wavelengths": 2.39, "electronic_permittivity": 5.72, "refractive_index_at_589_nm": 2.52, "refractive_index_at_589_nm_by_polarisation": {"at 38° from a": 2.45, "at 20° from c": 2.55, "along b": 2.57}, "birefringence_at_long_wavelengths": 0.091, "birefringence_at_589_nm": 0.12, "abbe_number": null, "onset_of_direct_absorption_at_1_per_μm_eV": 2.68, "onset_above_band_gap_eV": 0.7, "onset_of_direct_absorption_at_10_per_μm_eV": 3.25, "direct_absorption_at_589_nm_per_μm": 0, "efficiency_of_an_ideal_solar_cell_0.5_μm_thick_by_direct_absorption_percent": 6.4}, "structure": {"cell": {"a": 7.208, "b": 4.17, "c": 7.752, "beta": 108.03}, "sites": [["Tl", "1a", 0, 0, 0], ["Tl", "1e", 0.5, 0.5, 0], ["Sr", "1f", 0, 0.5, 0.5], ["U", "1g", 0.5, 0, 0.5], ["S", "2m", 0.265, 0, 0.706], ["S", "2n", 0.2853, 0.5, 0.2967]], "relaxed_in": "r²SCAN+rVV10", "starting_structure": "a calculated one from the Alexandria database"}, "ground_state": {"method": "r²SCAN+rVV10", "program": "dft", "energy_above_hull_meV_per_atom": 33, "magnetic_order": "antiferromagnetic"}, "notes_on_the_results": {"notes": ["Every transition is moved up by 1.75 eV, which makes the least direct gap 2.49 eV, as in HSE06. The band gap in HSE06 is 1.98 eV, and without phonons nothing is absorbed between the two.", "The transition across r²SCAN+rVV10's least direct gap is forbidden or nearly so: its Kane energy 2|p|²/m is under 0.01 eV. No transition at that point up to 3.0 eV higher has a mean Kane energy of 1 eV.", "Some polarisation reaches 1 per μm at 2.64 eV, and at 3.48 eV all of them do, a spread of 0.84 eV. The first polarisation lies along a and the last at 4° from a, 4° apart. In between, the strongest absorption falls back to 1.7 per μm, at 3.13 eV.", "Up to 9 eV, the mean ε₂, smoothed by 0.1 eV, has peaks of 2.0 at 3.3 eV and 10 at 6.5 eV.", "The mean index rises by 0.1392 from 656 to 486 nm, for an Abbe number of 10.9, which doesn't count, since the crystal absorbs at or near those wavelengths.", "Sunlight (AM1.5G) offers 15.0 mA/cm² above the band gap of 1.98 eV, of which a film 500 nm thick on a mirror, with no reflection at its front, absorbs 4.3 by direct transitions. With only the radiative loss of a perfect absorber with that gap, a film's efficiency would be 6.4%. With so indirect a gap a real film also absorbs with a phonon's help, as silicon does, and could be far more efficient. That is as uncertain as the absorption near the edge.", "The shift exceeds the gap that it corrects, so the strength of the absorption near the edge is uncertain. Where that absorption is strong, the index is uncertain too, even at long wavelengths. In a magnet one shift for all transitions is crude, and those within an ion's own shell, which colour many such crystals, are missing. With Tl and uranium, spin–orbit coupling could lower the edge by anything from almost nothing to about 1.2 eV, and no value from this spectrum is corrected for that. If p, d or f levels of Tl and uranium form a band edge, spin–orbit coupling mixes them, which can brighten a weak or forbidden transition, though not one that parity forbids, and can shrink the spread between polarisations. r²SCAN+rVV10 misplaces the f levels of uranium, so the transitions from or to them are unreliable."]}, "run_times": {"this_property": ["HSE06 single point with band energies, 2 runs (16 atoms, 18 k-points, bands at 7 k-points, spin-polarised): 8.5 to 26 min each on 16 vCPUs (Intel Xeon).", "PBEsol+U single point, 2 runs (16 atoms, 6 k-points, spin-polarised): 23 s to 2.3 min each on 4 vCPUs (Intel Xeon).", "PBEsol+U search for the lowest filling of the orbitals (16 atoms, 6 k-points, spin-polarised, light settings): 6.8 min on 4 vCPUs (Intel Xeon).", "r²SCAN+rVV10 single point with independent-particle optics, 2 runs (16 atoms, 100 k-points, spin-polarised): 2.1 min (1 k-point for the optics, 59 empty bands) and 18 min (113 empty bands, k·p interpolation between the k-points) on 16 vCPUs (Intel Xeon).", "Together these used 15 vCPU-hours."]}}